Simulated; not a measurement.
{"formula": "BaCaRh2In4", "space_group": "Amm2", "property": "orbital make-up of the electronic states", "method": {"name": "r²SCAN, with Löwdin's projections of the states", "program": "our DFT code", "known_error": "In our tests on 61 crystals, our DFT code and VASP agreed within 0.05 eV on a centre and 1 point on a share nine times in ten, but another choice of orbitals often changes a share by 10 to 60% of itself, and typically moves a centre by 0.1 eV, or by 0.3 for an early metal's d and 0.7 for a metal's p."}, "notes": ["Our DFT code projects the states on free atoms' orbitals, made orthogonal by Löwdin's method, and our own script averages over energy, so counts and shares are approximate.", "A shell's centre is the mean energy of the middle 80% of its filled states, over all its element's atoms, and its marks are the means around their 10% and 90% points. Its count includes its share of the bonds, so a formally empty shell has one too.", "Energies are from the Fermi level, and states are counted down to −12 eV, or −17 for Ba 5p, In 5s and In 5p. A shell may have gaps between its marks, so its centre is a mean and needn't be a level. Weight in a distant band can pull a mark far out, and the centre too.", "Densities of states are of both spins, and are converged to about 5%, except beside narrow peaks and in dips. Those at the Fermi level are averaged over about 0.1 eV, so beside a steep edge they take in its tail.", "The rest of the states lies in shells that aren't named, such as most elements' outer s, or in no orbital, as between the atoms. Most metals' empty p shells aren't projected on, so their neighbours' counts and shares take in part of that weight.", "The empty d shells of Ba and Ca are projected on for the shares, and not for the counts.", "The d shells of Ba and Ca are wide enough to take in part of the neighbours' states, so their weight at the Fermi level can be too high.", "These states are calculated without spin–orbit coupling, which would split Ba 5p and In 5p."], "values": {"filled_shells": {"Ba 5p": {"electrons_per_atom": 5.9, "centre_eV": -13.42, "lower_mark_eV": -13.6, "upper_mark_eV": -12.1}, "Rh 4d": {"electrons_per_atom": 8.6, "centre_eV": -1.98, "lower_mark_eV": -3.3, "upper_mark_eV": -1.0}, "In 5s": {"electrons_per_atom": 1.2, "centre_eV": -5.66, "lower_mark_eV": -7.7, "upper_mark_eV": -2.1}, "In 5p": {"electrons_per_atom": 2.3, "centre_eV": -2.57, "lower_mark_eV": -6.6, "upper_mark_eV": -0.4}}, "states_at_the_fermi_level_per_eV_per_atom": 0.46, "mean_states_per_eV_per_atom_in_ranges_from_the_fermi_level": {"−1.5 to 0 eV": 0.67, "−0.3 to 0 eV": 0.46, "0 to 0.3 eV": 0.47, "0 to 1.5 eV": 0.43}, "shares_at_the_fermi_level_percent": {"In 5p": 46, "Rh 4d": 25, "Ba 5d": 9, "Ca 3d": 7, "In 5s": 6, "the rest": 8}, "states_at_the_fermi_level_per_eV_per_atom_of_its_element": {"Ba 5d": 0.34, "Ca 3d": 0.25, "Rh 4d": 0.45, "In 5s": 0.051, "In 5p": 0.42}}, "structure": {"cell": {"a": 8.072, "b": 4.415, "c": 10.806}, "sites": [["Ba", "2a", 0, 0, 0], ["Ca", "2b", 0.5, 0, 0.1141], ["Rh", "2a", 0, 0, 0.2709], ["Rh", "2b", 0.5, 0, 0.8406], ["In", "4c", 0.2052, 0, 0.7135], ["In", "4c", 0.3104, 0, 0.3992]], "relaxed_in": "r²SCAN", "starting_structure": "a calculated one from the Open Quantum Materials Database"}, "ground_state": {"method": "r²SCAN", "program": "our DFT code", "energy_above_hull_meV_per_atom": 26, "magnetic_order": "none"}, "notes_on_the_results": {"notes": ["Within 1.5 eV of the Fermi level the density of states, per eV and atom and averaged over about 0.1 eV, is highest (1.02) at −1.35 eV. Within 1.5 eV of the Fermi level it is lowest (0.32) at the upper end of that range."]}, "run_times": {"this_property": ["Our DFT code, r²SCAN single point with density of states, 2 runs (8 atoms, 405 k-points, 2,048-point k-mesh for the density of states): 53 to 61 s each on 16 vCPUs (AMD EPYC).", "Of these, the runs added for the analysis of the shells (methods run: r²SCAN) used 16 vCPU-minutes.", "Of these, the runs added for the analysis of the Fermi level (methods run: r²SCAN) used 14 vCPU-minutes.", "A calculation may also rest on runs that weren't added for it."]}}